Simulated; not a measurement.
{"formula": "BaZrO3", "space_group": "Pm-3m", "property": "relaxed structure and ground state", "method": {"name": "HSEsol", "program": "dft", "in_general": "The crystal is relaxed with density functional theory in a plane-wave PAW code, using HSEsol, a hybrid of PBEsol with a quarter of exact exchange at short range, with spin. DFT starts from a learned potential's guess (PET-MAD or PET-OMat) where that lies near the starting structure, and from the starting structure too where the guess goes far. A few collinear magnetic orders are tried wherever a moment survives, and the relaxation keeps the starting symmetry unless such an order lowers it. All this is at 0 K, for perfectly ordered crystals, without zero-point energy, spin–orbit coupling, a Hubbard U or long-range dispersion forces. Here r²SCAN relaxes each crystal first and searches its magnetic orders. HSEsol then relaxes it again on a coarser k-mesh, and its energy is corrected to the usual mesh by the change that r²SCAN shows between the two. In HSE06, where we tested it, that leaves an error of about 2 meV per atom in an insulator, and up to 20 in a metal. Where both functionals give a crystal no moments and a gap of over 0.15 eV, and r²SCAN shows that the coarser mesh displaces its structure, that is corrected in the same way.", "caveats": ["HSEsol keeps HSE06's screening length, which HSE06's authors chose partly by its agreement with 13 solids' measured band gaps, and this crystal may have been among them."]}, "structure": {"cell": {"a": 4.162}, "sites": [["Ba", "1a", 0, 0, 0], ["Zr", "1b", 0.5, 0.5, 0.5], ["O", "3c", 0, 0.5, 0.5]], "relaxed_in": "HSEsol", "starting_structure": "a measured one from the Crystallography Open Database", "before_relaxation": {"space_group": "Pm-3m", "cell": {"a": 4.191}, "sites": [["Ba", "1a", 0, 0, 0], ["Zr", "1b", 0.5, 0.5, 0.5], ["O", "3c", 0, 0.5, 0.5]]}}, "values": {"volume_Å3_per_atom": 14.41, "density_g_per_cm3": 6.37, "formation_energy_eV_per_atom": -3.516, "band_gap_eV": 4.69, "least_direct_gap_eV": 4.94, "magnetic_order": "none"}, "measured": ["Measured at an unlisted temperature: a = 4.191 Å (Levin et al., Journal of Solid State Chemistry 175, 170, 2003; COD 1532743). The relaxed volume is 2.1% smaller."], "notes_on_the_results": {"notes": ["Relaxed BaZrO₃: space group Pm-3m, 5 atoms in the primitive cell, 14.41 Å³ per atom, 6.37 g/cm³", "Neighbours: Ba has 12 O at 2.94 Å [BaO₁₂ cuboctahedron]. Zr has 6 O at 2.08 Å [ZrO₆ octahedron]. O has 2 Zr at 2.08 Å (180° apart) and 4 Ba at 2.94 Å. The shortest Ba–Zr distance is 3.60 Å.", "Formation energy: −3.516 eV per atom, from bcc Ba (space group Im-3m), ω-Zr (space group P6/mmm; HSEsol puts this form 12 meV per atom lower than hcp Zr) and O₂ molecules.", "Magnetism: no moments.", "r²SCAN had relaxed the crystal to 14.87 Å³ per atom.", "Band gap (HSEsol): 4.69 eV, indirect, from R to Γ. The least direct gap is 4.94 eV, at Γ. On this structure r²SCAN's gap is 3.81 eV, and its least direct gap is 4.00 eV."]}, "run_times": {"this_calculation": ["r²SCAN single point, 4 runs (5 atoms): from 1 s (54 k-points) to 17 s (128 k-points, spin-polarised) on 4 vCPUs (Intel Xeon), summing to 25 s.", "r²SCAN relaxation (5 atoms, 128 k-points, 4 steps): 19 s on 4 vCPUs (Intel Xeon).", "HSEsol relaxation (5 atoms, 54 k-points, 5 steps): 21 s on 16 vCPUs (Intel Xeon).", "r²SCAN single point with band energies, 2 runs (5 atoms, 128 k-points): 1 s (bands at 4 k-points) and 2 s (bands at 49 k-points) on 4 vCPUs (Intel Xeon).", "HSEsol single point with band energies (5 atoms, 5×5×5 k-mesh, bands at 1 k-point): 6 s on 16 vCPUs (Intel Xeon).", "Together these used 10 vCPU-minutes."]}}